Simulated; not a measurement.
{"formula": "TaWO4", "space_group": "Cmmm", "property": "orbital make-up of the electronic states", "method": {"name": "r²SCAN+U (U = 3 eV on W), with Löwdin's projections of the states", "program": "our DFT code", "known_error": "In our tests on eleven compounds of Cr to Ni, VASP's U, which acts on other orbitals than our DFT code's, gave the d states 1 to 9 points more of the valence edge, in one made the lowest empty state another band's, and moved the d states' centre up by up to 0.4 eV and the anion's p down by up to 0.6 in the five where those were compared, while another choice of orbitals often changes a share by 10 to 60% of itself."}, "notes": ["Our DFT code projects the states on free atoms' orbitals, made orthogonal by Löwdin's method, and our own script averages over energy, so counts and shares are approximate.", "A shell's centre is the mean energy of the middle 80% of its filled states, over all its element's atoms, and its marks are the means around their 10% and 90% points. Its count includes its share of the bonds, so a formally empty shell has one too.", "What a shell has below the lowest energy that is counted, as in the 2s bands of N, O and F, is left out, so its count can be short.", "Energies are from the valence-band top, and states are counted down to −12 eV. A shell may have gaps between its marks, so its centre is a mean and needn't be a level. Weight in a distant band can pull a mark far out, and the centre too.", "The U lowers the filled states of the shell that it acts on and raises the empty ones, so these figures depend on its size.", "The shares of the highest filled and the lowest empty state are means over any states that are degenerate with them. Those within 0.3 eV can differ, since a flatter band nearby can outweigh that state.", "The rest of the states lies in shells that aren't named, such as most elements' outer s, or in no orbital, as between the atoms. Most metals' empty p shells aren't projected on, so their neighbours' counts and shares take in part of that weight.", "These states are calculated without spin–orbit coupling, which would split Ta 5d and W 5d.", "The remaining notes are on the crystal's structure and ground state.", "The gap in r²SCAN+U may be too narrow, but a U on Mo or W can also open a gap in a crystal that is really a metal.", "The magnetic orders were compared without spin–orbit coupling, which is strong on W, and can change which is lowest.", "r²SCAN+U can choose the wrong magnetic order, or give one to a crystal that really has none."], "caution": "The crystal's structure or ground state is in some doubt; see the notes after the results.", "structure": {"cell": {"a": 6.777, "b": 6.823, "c": 3.116}, "sites": [["Ta", "2a", 0, 0, 0], ["W", "2c", 0.5, 0, 0.5], ["O", "4g", 0.2888, 0, 0], ["O", "4j", 0, 0.1869, 0.5]], "relaxed_in": "r²SCAN+U (U = 3 eV on W)", "starting_structure": "a calculated one from the Alexandria database"}, "values": {"filled_shells": {"Ta 5d": {"electrons_per_atom": 2.3, "centre_eV": -6.31, "lower_mark_eV": -7.8, "upper_mark_eV": -2.7}, "W 5d": {"electrons_per_atom": 3.9, "centre_eV": -2.96, "lower_mark_eV": -7.1, "upper_mark_eV": -0.3}, "O 2p": {"electrons_per_atom": 4.9, "centre_eV": -5.11, "lower_mark_eV": -7.4, "upper_mark_eV": -3.0}}, "shares_within_0.3_eV_of_the_valence_band_top_percent": {"W 5d": 63, "O 2p": 33, "Ta 5d": 2, "the rest": 1}, "shares_within_0.3_eV_of_the_conduction_band_bottom_percent": {"Ta 5d": 74, "O 2p": 11, "W 5d": 7, "the rest": 9}, "shares_of_the_highest_filled_state_percent": {"W 5d": 61, "O 2p": 38, "the rest": 1}, "shares_of_the_lowest_empty_state_percent": {"Ta 5d": 73, "W 5d": 11, "O 2p": 7, "the rest": 9}}, "ground_state": {"method": "r²SCAN+U", "program": "our DFT code", "energy_above_hull_meV_per_atom": 76, "magnetic_order": "antiferromagnetic"}, "notes_on_the_results": {"notes": ["The remaining notes are on the crystal's structure and ground state.", "The lowest calculated mixture of competing phases rests on the fitted energy of W, with which that metal's compounds are usually off by 0.1 eV for each of its atoms, and seldom by over 0.3. Alloys and other metal-rich compounds of W are left out in r²SCAN+U, and one of them might lower the mixture.", "A U works against bonds between atoms of Mo or W, and favours moments in their place: in our tests with r²SCAN, it removed the pairs of MoO₂'s measured structure, and took the real La₂Mo₂O₇ from 9 to 67 meV per atom above the hull. Here such atoms have moments and lie near enough to bond, so those moments, the structure and any gap may be false, and the crystal may seem more stable than it is."]}, "run_times": {"this_property": ["Our DFT code, r²SCAN+U single point with density of states (12 atoms, 180 k-points, 1,296-point k-mesh for the density of states, spin-polarised): 21 s on 16 vCPUs (AMD EPYC)."]}}